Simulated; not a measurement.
{"formula": "Ca4NiO6", "space_group": "R-3c", "property": "point defect", "of": {"defect": "Li on Ca's site", "site": ["Ca", "6a", 0, 0, 0.25]}, "method": {"name": "r²SCAN supercell at one k-point, searched from several starting structures in PBEsol, corrected for its size, and set against HSE06's band edges", "program": "VASP 6.6.1, with our DFT code for the band edges and the permittivity, and pydefect 0.10.1 for the correction", "known_error": "Twenty-four acceptors' levels were 0.26 eV from measured ones on average, and mostly too deep, and localised holes were up to 0.8 eV too deep; formation energies were 0.5 eV off for Schottky and Frenkel pairs, nearly all in halides, and a like calculation of neutral oxygen vacancies was 0.8 eV off."}, "notes": ["The remaining notes are on the crystal's structure and ground state.", "The gap in r²SCAN is typically 20 to 30% too narrow, by our tests."], "caution": "Some of these results are doubtful; see the notes after them.", "values": {"host_band_gap_eV": 3.04, "stable_charges": [1, 0, -1], "transition_levels": [{"charges": "+1/0", "above_valence_band_eV": 0.72, "below_conduction_band_eV": 2.32}, {"charges": "0/-1", "above_valence_band_eV": 0.77, "below_conduction_band_eV": 2.27, "kind": "hole localised at the defect"}], "formation_energy_with_fermi_level_at_valence_band_top_eV": {"+1": 0.49, "0": 1.21, "-1": 1.98}, "formation_energy_with_fermi_level_in_mid_gap_eV": 0.46, "growth_for_these_energies": {"chemical_potentials_from_elements_at_0_K_eV": {"Li": -3.0, "Ca": -5.68}, "in_equilibrium_with": ["solid CaO from the Materials Project", "solid Ca₃Ni₂O₆ (structure by analogy)", "solid Li₂NiO₃ from the Materials Project"]}, "unpaired_electrons": {"+1": 0, "0": 1, "-1": 0}, "capture_of_a_carrier": {"charge_before": 0, "captures": "electron", "zero_phonon_line_eV": 2.27, "relaxation_energy_eV": 0.64, "mean_phonon_energy_meV": 52, "huang_rhys_factor": 12.2, "classical_barrier_to_nonradiative_capture_eV": 1.04, "emission_peak_if_radiative_eV": 1.63, "emission_width_at_300_K_eV": 0.49}}, "structure": {"cell": {"a": 9.093, "c": 11.075}, "sites": [["Ca", "6a", 0, 0, 0.25], ["Ca", "18e", 0.3714, 0, 0.25], ["Ni", "6b", 0, 0, 0], ["O", "36f", 0.0296, 0.1846, 0.4006]], "relaxed_in": "r²SCAN", "starting_structure": "a guess, made by putting other elements into another crystal's structure, and relaxing or resizing it with learned potentials"}, "ground_state": {"method": "r²SCAN", "program": "our DFT code", "energy_above_hull_meV_per_atom": 0, "magnetic_order": "none"}, "notes_on_the_results": {"notes": ["Charges from +1 to −1 were calculated, in a supercell of 88 atoms whose images lie 11.1 Å apart. There, at one mean-value k-point, away from Γ, VASP relaxed ten defect structures with PBEsol, and then, with r²SCAN, the best at each charge that the defect held. A relaxation stops, often at its first step in the second functional, once it is predicted to gain under 4 meV more in the first or 8 meV in the second, and that gain is counted. One that runs out of steps may have up to 50 meV left. The size correction (after Kumagai and Oba) uses a static permittivity of 15.2 to 16.2 by axis. Of two sites it is on the one that is lowest at a charge of −1, by 1.01 eV in PBEsol. Its other charges were started only there, and on another site its levels may differ.", "Aligned by the mean electrostatic potential, HSE06's valence-band top lies 0.81 eV below r²SCAN's, and its conduction-band bottom 0.51 eV above r²SCAN's, whose gap is 1.72 eV with the supercell's settings. Unless it is said below, a deep level stays put while those edges move, so its depth changes by that edge's shift.", "At the level (0/−1) the hole is localised on a single O (one with 4 Ca, 1 Li and 1 Ni neighbours). Its energy is taken from the orbital that it empties, in the distorted cell with that orbital filled, since r²SCAN would spread it out, and moves with the valence-band top from r²SCAN to HSE06.", "At a charge of −1, it has 6 O at 2.19 to 2.26 Å and 2 Ni at 2.69 to 2.73 Å, where Ca had 6 O at 2.28 Å and 2 Ni at 2.77 Å. At a charge of +1, it has 5 O at 1.96 to 2.08 Å and 1 Ni at 2.39 Å, where Ca had 6 O at 2.28 Å and 2 Ni at 2.77 Å (of which 1 Ni is now 3.15 Å away and 1 O is now 2.61 Å away), and lies 0.4 Å off the site, and one O atom has moved 0.8 Å towards the defect's site, and two O have formed a bond of 1.50 Å. At a charge of 0 the defect has the localised hole. 50% of its orbital is on one O, with 22% in all on two more O and 8% on one Ni nearby. The first O's bond to Ni, of 1.88 Å, shortens by 0.04 Å, its bond to Li, of 2.22 Å, lengthens by 0.11 Å, and its 4 bonds to Ca, of 2.40 to 2.50 Å, lengthen by between 0.06 and 0.11 Å.", "By these energies the crystal can't form from O₂ at 1000 K and 1 bar (−1.10 eV for O), so the growth that needs the least of that gas is taken, whether or not it is the best.", "At a charge of 0 the defect can capture an electron from the conduction-band bottom, which frees 2.27 eV. The atoms then move, by 1.5 amu^½ Å in mass-weighted distance, and give 0.64 eV to phonons, so the emission peaks at 1.63 eV. Of that relaxation, 0.25 eV is the correction for the cell's size, mostly for the ions' polarisation beyond it. The motion and its forces are only those within the cell. By the forces that set off that motion, the phonons' mean energy is 52 meV, and so the Huang–Rhys factor is 12. That makes the band 0.43 eV wide at half its height in the cold, and 0.49 eV at 300 K. The two states' parabolas cross 1.0 eV up, which is the classical barrier to capture without light. Any error in HSE06's gap passes into these energies. Stiff modes rule the phonons' mean energy, so the Huang–Rhys factor is a lower bound. The electron is taken from its band's edge, though by this method it first traps itself in this crystal, by 0.56 eV, which would lower the zero-phonon line by as much. In our tests in GaN, this method's emission peaks were 0.15 to 0.9 eV too low.", "By this method a hole also traps itself in the perfect crystal, by perhaps 0.27 eV, so no more than the rest of its depth binds it to the defect.", "With the Fermi level less than 1.06 eV below the conduction-band bottom its energy is below zero, so it would form until it had pushed the Fermi level back.", "The charge 0 is stable by only 0.02 eV, which is within this method's error, so it may not be stable at all. This Li has no valence electron left to give once the defect's charge is −1, so at +1 the further holes are on the host's atoms. Only the nearest neighbours are listed, so longer bonds may be left out. The host's Ni may turn high-spin beside a defect, which wasn't sought, so lower states may have been missed. In such a compound of Ni, HSE06's gap may be too wide as well as too narrow, and the levels' depths err with it. The edges' error also passes into the formation energies of charged states, and of those with a shallow or localised carrier."]}, "run_times": {"this_property": ["Our DFT code, r²SCAN single point (22 atoms, 32 k-points): 10 s on 4 vCPUs (Intel Xeon).", "Our DFT code, HSE06 single point (22 atoms, 32 k-points): 48 s on 16 vCPUs (Intel Xeon).", "Our DFT code, r²SCAN single point with band energies (22 atoms, 108 k-points, bands at 4 k-points): 24 s on 4 vCPUs (Intel Xeon).", "Our DFT code, r²SCAN DFPT Γ-point phonons, permittivity and Born charges with their ground state (22 atoms, 54 k-points, further k-points of its own for the field's response): 97 s on 16 vCPUs (Intel Xeon).", "pydefect, finite-size charge corrections, 13 runs: 2 to 3 s each on 4 vCPUs (AMD EPYC), summing to 30 s.", "Its runs, timed or not, include those on the perfect crystal, and any on an element, but not those behind its hull of competing phases."]}}